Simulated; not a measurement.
{"formula": "Hf4Zn3Al", "space_group": "Pmm2", "property": "plasma frequency and Fermi velocity", "method": {"name": "r²SCAN", "program": "The DFT code and BoltzTraP2 26.3.1", "known_error": "In our tests on 28 metals, its plasma frequencies missed the measured ones by 13% in the median and were mostly too high, most of all in the magnets Fe and FeSn, at 1.7 and 2.6 times the measured."}, "notes": ["BoltzTraP2 interpolated the bands from 624 irreducible k-points. The sums over the Fermi surface are at 300 K, without spin–orbit coupling. The plasma frequency is Drude's, unscreened. All electrons are taken to have one mean free path λ, which isn't calculated. Correlations that make electrons heavier are left out."], "values": {"plasma_frequency_eV": 4.32, "rms_fermi_velocity_1e5_m_per_s": 4.55, "resistivity_times_mean_free_path_1e-16_ohm_m2": 12.6, "lowest_plasma_frequency_eV": 2.69, "highest_plasma_frequency_eV": 5.8, "resistivity_times_mean_free_path_along_best_axis_1e-16_ohm_m2": 7.28, "resistivity_times_mean_free_path_along_worst_axis_1e-16_ohm_m2": 35.1}, "structure": {"cell": {"a": 3.293, "b": 4.125, "c": 10.782}, "sites": [["Hf", "1a", 0, 0, 0], ["Hf", "1b", 0, 0.5, 0.3365], ["Hf", "1c", 0.5, 0, 0.5059], ["Hf", "1d", 0.5, 0.5, 0.8322], ["Zn", "1a", 0, 0, 0.7358], ["Zn", "1b", 0, 0.5, 0.6006], ["Zn", "1c", 0.5, 0, 0.2391], ["Al", "1d", 0.5, 0.5, 0.1029]], "relaxed_in": "r²SCAN", "starting_structure": "a calculated one from the Alexandria database"}, "ground_state": {"method": "r²SCAN", "program": "dft", "energy_above_hull_meV_per_atom": 29, "magnetic_order": "none"}, "notes_on_the_results": {"notes": ["The plasma frequency is 5.80 eV along a, 3.88 along b and 2.69 along c, with a root mean square of 4.32. On their own k-mesh, these sums have 0.63 states per eV and atom at the Fermi level.", "The resistivity times λ is 7.28 × 10⁻¹⁶ Ω m² along a, 13.8 along b and 35.1 along c, with a harmonic mean of 12.6."]}, "run_times": {"this_property": ["r²SCAN single point with band energies (8 atoms, 300 k-points, bands at 100 k-points): 44 s on 4 vCPUs (AMD EPYC).", "r²SCAN single point with band energies, 4 runs (8 atoms, 300 k-points): from 19 s (bands at 252 k-points) to 30 s (bands at 320 k-points) on 16 vCPUs (AMD EPYC), summing to 98 s.", "BoltzTraP2, band interpolation and Boltzmann transport, 3 runs (8 atoms, 8 bands): from 4 s (100 irreducible k-points) to 5 s (624 irreducible k-points) on 4 vCPUs (AMD EPYC), summing to 13 s.", "Together these used 30 vCPU-minutes."]}}